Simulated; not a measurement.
{"formula": "ScAlO3", "space_group": "Pnma", "property": "relaxed structure and ground state", "method": {"name": "PBE0", "program": "dft", "in_general": "The crystal is relaxed with density functional theory in a plane-wave PAW code, using PBE0, a hybrid functional with a quarter of exact exchange, with spin. DFT starts from a learned potential's guess (PET-MAD or PET-OMat) where that lies near the starting structure, and from the starting structure too where the guess goes far. A few collinear magnetic orders are tried wherever a moment survives, and the relaxation keeps the starting symmetry unless such an order lowers it. All this is at 0 K, for perfectly ordered crystals, without zero-point energy, spin–orbit coupling, a Hubbard U or long-range dispersion forces. Here r²SCAN relaxes each crystal first and searches its magnetic orders. PBE0 then relaxes it again on a coarser k-mesh, and its energy is corrected to the usual mesh by the change that r²SCAN shows between the two. In HSE06, where we tested it, that leaves an error of about 2 meV per atom in an insulator, and up to 20 in a metal. Where both functionals give a crystal no moments and a gap of over 0.15 eV, and r²SCAN shows that the coarser mesh displaces its structure, that is corrected in the same way."}, "values": {"volume_Å3_per_atom": 9.25, "density_g_per_cm3": 4.31, "formation_energy_eV_per_atom": -3.436, "band_gap_eV": 7.38, "least_direct_gap_eV": 7.54, "magnetic_order": "none"}, "structure": {"cell": {"a": 5.213, "b": 7.205, "c": 4.924}, "sites": [["Sc", "4c", 0.0694, 0.25, 0.4782], ["Al", "4a", 0, 0, 0], ["O", "4c", 0.4545, 0.25, 0.6214], ["O", "8d", 0.1947, 0.5622, 0.6917]], "relaxed_in": "PBE0", "starting_structure": "a measured one from the Crystallography Open Database", "before_relaxation": {"space_group": "Pnma", "cell": {"a": 5.231, "b": 7.2, "c": 4.936}, "sites": [["Sc", "4c", 0.0701, 0.25, 0.4794], ["Al", "4a", 0, 0, 0], ["O", "4c", 0.455, 0.25, 0.6201], ["O", "8d", 0.1941, 0.5611, 0.6909]]}}, "measured": ["Measured at 293 K: a = 5.231 Å, b = 7.200 Å and c = 4.936 Å (Yamanaka et al., Journal of Mineralogical and Petrological Sciences 95, 182, 2000; COD 1544886). The relaxed volume is 0.5% smaller. In the measured cell, the relaxed fractional coordinates put every atom within 0.01 Å of its measured place."], "notes_on_the_results": {"notes": ["Relaxed ScAlO₃: space group Pnma, 20 atoms in the primitive cell, 9.25 Å³ per atom, 4.31 g/cm³", "Neighbours: Sc has 8 O at 2.06 to 2.57 Å [1 more O at 3.01 Å]. Al has 6 O (2 at 1.88, 2 at 1.90 and 2 at 1.91 Å) [AlO₆ octahedron]. O1 has 2 Al at 1.91 Å and 2 Sc at 2.06 and 2.13 Å. O2 has 2 Al at 1.88 and 1.90 Å (143° apart) and 3 Sc (1 at 2.10, 1 at 2.31 and 1 at 2.57 Å). The shortest Sc–Al distance is 2.88 Å, Sc–Sc 3.44 Å and Al–Al 3.59 Å.", "Formation energy: −3.436 eV per atom, from hcp Sc (space group P6_3/mmc, ferromagnetic in the lowest state that our search found in PBE0, unlike the real metal), fcc Al (space group Fm-3m) and O₂ molecules.", "Magnetism: no moments.", "r²SCAN had relaxed the crystal to 9.28 Å³ per atom.", "Band gap (PBE0): 7.38 eV, indirect, from Γ to a point near k = (0, 0, 0.43). The least direct gap is 7.54 eV, at Γ. On this structure r²SCAN's gap is 5.22 eV, and its least direct gap is 5.39 eV. Here k is in the reciprocal axes of the conventional cell."]}, "run_times": {"this_calculation": ["r²SCAN single point, 4 runs (20 atoms): from 6 s (24 k-points) to 29 s (72 k-points, spin-polarised) on 4 vCPUs, summing to 80 s.", "r²SCAN relaxation (20 atoms, 72 k-points, 7 steps): 18 s on 16 vCPUs (AMD EPYC).", "PBE0 relaxation (20 atoms, 24 k-points, 5 steps): 1.7 min on 16 vCPUs (Intel Xeon).", "r²SCAN single point with band energies (20 atoms, 72 k-points, bands at 90 k-points): 5 s on 16 vCPUs (AMD EPYC).", "r²SCAN single point with band energies (20 atoms, 72 k-points, bands at 30 k-points): 13 s on 4 vCPUs (Intel Xeon).", "PBE0 single point with band energies (20 atoms, 36 k-points, bands at 5 k-points): 52 s on 16 vCPUs (Intel Xeon).", "Together these used 54 vCPU-minutes."]}}